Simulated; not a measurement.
{"material": "amorphous SiO₂/largely crystalline HfO₂ with an oxide layer of 50% La and 50% Ra", "family": "dipole layers between amorphous silica and largely crystalline hafnia", "design": {"dopant": "La", "codopant": "Ra", "share": 50}, "added_cations_1e14_per_cm2": {"La": 3.63, "Ra": 3.63}, "method": "Learned potentials made this structure. NEP89 quenched the two films, and PET-MAD relaxed them, and then, with every mass set to 25 u, melted the middle of the stack at 5000 K, held it at 3200 K for 4.5 ps, cooled it to 1400 K in 9 ps and then to 100 K, and relaxed it. r²SCAN at 500 eV (PAW, Γ point, dipole correction) then relaxed it for up to 12 steps, towards 0.12 eV/Å. Atoms tagged 0 stayed where the potentials put them, and those tagged 2 moved as one body. The undoped stacks' and crystalline oxides' values were calculated beforehand in the DFT code, with the same PAW files. A threshold shift is the vacuum step of a blank, which is the same stack with a layer of HfO₂, less this stack's.", "check_against_measurements": "This method missed its check: for six elements, differences between mean shifts were 0.32 V off, where 0.25 was allowed and predicting no change gives 0.44. That supports a large change's direction, and not its size. The other quantities are unchecked. No measured shift was compared for Ra.", "limits": "There is no silicon channel, gate metal or fixed charge, and the layer was put at the interface by hand. The potentials have no explicit long-range electrostatics. PET-MAD's energies favour large dipoles more than r²SCAN's do, so it probably exaggerates differences between layers. The slab's free faces can set its gap. The melt's height is fixed by an assumed volume for each oxide, which the added thickness mostly repeats.", "note": "This is one small glass. Its step scatters from glass to glass by 0.6 to 1.2 V, depending on the layer, so only the mean of many is a prediction. A state's shares are as the DFT code divides it among the atoms, and another division would give other shares.", "zero_of_the_shifts": "The blank only adds HfO₂ to HfO₂, which should shift nothing, yet its vacuum step lies 0.26 ± 0.05 V from that of the stack with no layer, for an unknown cause. So the zero of these shifts is unsure by about that much, and those from the blank were mostly more negative than the measured ones.", "threshold_shift_of_all_cells_V": {"mean": -1.103, "standard_error": 0.084, "cells": 127, "mean_from_the_stack_with_no_layer": -0.842}, "r2SCAN": {"vacuum_step_hafnia_less_silica_eV": -0.4, "slab_gap_eV": 3.811, "highest_filled_state_shares": {"O": 0.94, "Si": 0.02, "Hf": 0.0, "La": 0.01, "Ra": 0.03}, "lowest_empty_state_shares": {"O": 0.52, "Si": 0.02, "Hf": 0.04, "La": 0.15, "Ra": 0.27}, "threshold_shift_V": -0.516, "largest_force_left_eV_per_angstrom": 0.118, "dopants": {"La": {"effective_coordination_number": 4.64, "oxygen_bond_angstrom": 2.352, "share_of_its_oxygens_on_Si": 0.25, "share_of_its_oxygens_on_Hf": 0.75}, "Ra": {"effective_coordination_number": 5.78, "oxygen_bond_angstrom": 2.777, "share_of_its_oxygens_on_Si": 0.25, "share_of_its_oxygens_on_Hf": 0.75}}, "Si_O_Si_bridges": 44, "oxygens_on_one_Si": 8, "O_O_bonds": 0}, "structure_from_the_learned_potentials": {"cell_angstrom": [10.5, 10.5, 30.0], "elements": "O O O O O O O O O O Si O O Si O Si O Si Si Si O O Si O Si Si O O O O O O O O O Si Si Si Si O O O O Si Si Si Si O O O O O O Si O Si Si Si O Si Si O O O Si O O O O O O O O O Hf O O Hf O O O O Hf Hf O Hf Hf O O O O O O O Hf Hf Hf O O O Hf O O O O Hf O O O O O Hf Hf O O O O Hf O O O Hf Hf O O Hf Hf O O O Hf O Hf O O Hf Hf O Hf O Hf O O O La O O O O O Ra La Ra O O O Ra La O Ra La O", "tags": "111111010110011001101100110001111110100000001100101011010100010101000000212212122222111121121111122112211112221212222211212122112222211111212211111111111111111111", "positions_angstrom": [[3.925, 5.949, 10.546], [1.194, 5.246, 19.105], [9.823, 10.486, 10.94], [1.597, 0.428, 9.696], [9.711, 5.168, 11.292], [0.027, 5.266, 13.912], [4.453, 9.65, 6.803], [10.454, 0.563, 13.379], [8.537, 1.467, 6.354], [8.341, 7.22, 10.396], [3.225, 5.83, 12.056], [7.376, 3.233, 5.041], [0.946, 4.693, 7.043], [4.218, 2.914, 12.043], [5.957, 0.065, 10.63], [6.876, 3.673, 8.965], [5.668, 2.308, 6.566], [5.852, 9.272, 11.608], [1.857, 1.968, 10.212], [7.638, 4.477, 6.082], [7.61, 4.658, 10.042], [6.984, 2.125, 9.445], [7.037, 1.801, 5.826], [3.736, 7.984, 8.862], [10.068, 1.248, 11.97], [0.066, 10.344, 9.502], [4.227, 7.091, 6.455], [0.634, 2.072, 6.635], [2.06, 8.692, 6.936], [2.562, 0.153, 13.921], [3.368, 4.229, 12.525], [4.007, 6.64, 13.174], [7.285, 8.79, 12.328], [0.767, 2.197, 11.407], [1.609, 6.187, 11.924], [10.15, 5.696, 7.067], [8.108, 7.407, 12.013], [1.544, 3.213, 7.372], [5.978, 0.838, 9.214], [6.539, 0.26, 5.45], [0.088, 8.867, 8.769], [5.784, 6.479, 8.432], [7.687, 3.846, 7.58], [4.573, 2.698, 7.692], [4.169, 0.31, 13.848], [4.762, 7.022, 9.648], [0.469, 8.68, 7.187], [9.09, 5.178, 5.942], [5.515, 7.967, 10.727], [5.279, 3.87, 8.607], [4.84, 9.736, 12.775], [10.352, 9.984, 6.411], [3.327, 2.244, 10.847], [1.046, 0.012, 14.558], [9.738, 0.863, 8.541], [0.1, 5.994, 12.518], [5.798, 6.813, 6.824], [8.874, 5.759, 9.994], [4.536, 1.378, 8.648], [9.944, 0.983, 6.941], [3.575, 8.362, 7.273], [7.321, 6.057, 12.505], [6.461, 5.6, 5.996], [0.748, 1.054, 15.734], [6.073, 9.755, 6.666], [5.747, 3.392, 11.691], [9.519, 5.755, 8.56], [6.605, 8.215, 6.514], [3.15, 3.108, 7.032], [6.627, 10.364, 8.082], [1.504, 2.949, 8.96], [10.481, 7.232, 6.67], [4.588, 1.302, 23.141], [9.826, 10.175, 21.271], [1.086, 8.023, 24.531], [1.083, 9.276, 22.948], [5.846, 4.391, 16.349], [6.335, 5.438, 23.43], [3.193, 2.9, 20.388], [1.088, 6.551, 23.143], [6.334, 4.063, 24.901], [8.082, 9.278, 22.948], [9.835, 5.44, 23.431], [4.588, 2.771, 24.532], [5.928, 2.899, 20.261], [1.239, 4.002, 20.655], [7.911, 4.569, 16.701], [8.409, 2.138, 20.098], [8.085, 6.554, 23.141], [8.859, 2.915, 16.259], [2.801, 0.061, 21.336], [1.089, 4.025, 22.951], [4.649, 5.212, 19.116], [7.589, 4.768, 18.792], [7.604, 3.927, 12.213], [9.956, 6.353, 18.947], [2.562, 1.196, 19.427], [2.837, 1.623, 24.958], [2.835, 4.064, 24.909], [1.439, 10.036, 19.105], [7.937, 3.929, 20.682], [9.831, 1.625, 24.958], [2.837, 6.875, 24.959], [9.765, 4.817, 20.956], [6.384, 5.283, 21.254], [6.26, 6.524, 19.337], [9.683, 5.464, 17.108], [6.335, 9.315, 24.906], [8.086, 1.306, 23.132], [4.586, 6.553, 23.139], [2.955, 8.107, 20.443], [9.833, 0.189, 23.432], [4.505, 4.282, 20.894], [6.334, 6.872, 24.958], [9.835, 6.874, 24.957], [4.592, 9.278, 22.946], [4.583, 4.026, 22.95], [2.835, 0.189, 23.431], [10.211, 7.72, 20.623], [5.447, 7.581, 17.888], [1.085, 1.301, 23.148], [4.537, 9.304, 20.86], [4.587, 8.023, 24.53], [4.611, 0.128, 19.314], [2.836, 9.316, 24.9], [8.086, 2.773, 24.527], [6.742, 1.092, 19.766], [6.312, 10.494, 21.385], [8.086, 4.03, 22.945], [6.34, 1.622, 24.955], [8.085, 8.023, 24.532], [9.834, 4.066, 24.902], [6.338, 0.186, 23.43], [2.784, 5.249, 21.37], [2.899, 2.008, 17.667], [1.142, 9.119, 20.861], [8.322, 8.792, 20.794], [9.628, 7.377, 12.664], [1.086, 2.774, 24.535], [8.16, 9.491, 16.086], [2.836, 5.436, 23.435], [9.83, 9.316, 24.903], [0.847, 2.28, 19.74], [6.101, 7.989, 20.707], [4.868, 3.04, 17.812], [7.807, 9.901, 19.231], [7.611, 6.284, 15.606], [5.008, 0.16, 15.21], [4.402, 1.846, 13.262], [8.144, 7.235, 19.368], [0.901, 3.573, 15.756], [5.761, 5.754, 14.443], [2.756, 7.238, 18.03], [8.763, 2.221, 12.183], [7.211, 3.852, 14.052], [0.151, 7.764, 17.822], [7.652, 1.234, 14.597], [9.566, 7.636, 15.659], [0.774, 8.997, 14.96], [9.856, 0.641, 17.969], [6.163, 9.621, 17.078], [6.53, 1.4, 17.766]]}, "structure_after_r2SCAN": {"cell_angstrom": [10.5, 10.5, 30.0], "elements": "O O O O O O O O O O Si O O Si O Si O Si Si Si O O Si O Si Si O O O O O O O O O Si Si Si Si O O O O Si Si Si Si O O O O O O Si O Si Si Si O Si Si O O O Si O O O O O O O O O Hf O O Hf O O O O Hf Hf O Hf Hf O O O O O O O Hf Hf Hf O O O Hf O O O O Hf O O O O O Hf Hf O O O O Hf O O O Hf Hf O O Hf Hf O O O Hf O Hf O O Hf Hf O Hf O Hf O O O La O O O O O Ra La Ra O O O Ra La O Ra La O", "tags": "111111010110011001101100110001111110100000001100101011010100010101000000212212122222111121121111122112211112221212222211212122112222211111212211111111111111111111", "positions_angstrom": [[3.877, 5.945, 10.515], [0.889, 5.315, 19.128], [9.787, 10.466, 10.923], [1.582, 0.422, 9.687], [9.683, 5.132, 11.311], [0.017, 5.246, 13.981], [4.453, 9.65, 6.803], [10.393, 0.529, 13.353], [8.537, 1.467, 6.354], [8.354, 7.219, 10.39], [3.159, 5.833, 12.025], [7.376, 3.233, 5.041], [0.946, 4.693, 7.043], [4.216, 2.909, 12.003], [5.966, 0.044, 10.613], [6.876, 3.673, 8.965], [5.668, 2.308, 6.566], [5.805, 9.258, 11.598], [1.818, 1.962, 10.216], [7.638, 4.477, 6.082], [7.61, 4.663, 10.015], [6.998, 2.116, 9.407], [7.037, 1.801, 5.826], [3.736, 7.984, 8.862], [10.014, 1.229, 11.963], [0.054, 10.337, 9.508], [4.227, 7.091, 6.455], [0.634, 2.072, 6.635], [2.06, 8.692, 6.936], [2.494, 0.173, 13.968], [3.446, 4.261, 12.514], [3.863, 6.731, 13.124], [7.233, 8.766, 12.322], [0.701, 2.183, 11.375], [1.537, 6.116, 11.898], [10.15, 5.696, 7.067], [8.068, 7.382, 12.007], [1.544, 3.213, 7.372], [5.978, 0.838, 9.214], [6.539, 0.26, 5.45], [0.088, 8.867, 8.769], [5.784, 6.479, 8.432], [7.687, 3.846, 7.58], [4.573, 2.698, 7.692], [4.096, 0.298, 13.795], [4.745, 7.008, 9.646], [0.469, 8.68, 7.187], [9.09, 5.178, 5.942], [5.506, 7.948, 10.709], [5.279, 3.87, 8.607], [4.718, 9.721, 12.684], [10.352, 9.984, 6.411], [3.278, 2.26, 10.833], [0.952, 0.056, 14.593], [9.738, 0.863, 8.541], [0.054, 5.946, 12.575], [5.798, 6.813, 6.824], [8.881, 5.75, 10.009], [4.536, 1.378, 8.648], [9.944, 0.983, 6.941], [3.575, 8.362, 7.273], [7.264, 6.024, 12.424], [6.461, 5.6, 5.996], [0.572, 1.122, 15.723], [6.073, 9.755, 6.666], [5.72, 3.343, 11.54], [9.519, 5.755, 8.56], [6.605, 8.215, 6.514], [3.15, 3.108, 7.032], [6.627, 10.364, 8.082], [1.504, 2.949, 8.96], [10.481, 7.232, 6.67], [4.183, 1.289, 23.137], [9.418, 10.212, 21.259], [0.681, 8.01, 24.527], [0.678, 9.264, 22.944], [5.6, 4.488, 16.227], [5.929, 5.426, 23.426], [2.734, 2.859, 20.629], [0.683, 6.539, 23.139], [5.929, 4.051, 24.897], [7.677, 9.266, 22.944], [9.43, 5.428, 23.427], [4.182, 2.759, 24.528], [5.504, 2.891, 20.208], [0.861, 4.036, 20.648], [7.654, 4.678, 16.704], [8.004, 2.142, 20.163], [7.68, 6.542, 23.137], [8.609, 3.038, 16.346], [2.406, 0.08, 21.343], [0.684, 4.013, 22.947], [4.241, 5.215, 19.095], [7.105, 4.715, 18.748], [7.554, 3.884, 12.174], [9.696, 6.461, 19.054], [2.248, 1.297, 19.416], [2.432, 1.611, 24.954], [2.43, 4.052, 24.905], [1.072, 10.194, 19.114], [7.532, 3.944, 20.656], [9.426, 1.612, 24.954], [2.432, 6.863, 24.955], [9.371, 4.83, 20.93], [5.967, 5.267, 21.26], [5.88, 6.513, 19.318], [9.348, 5.608, 17.231], [5.93, 9.303, 24.902], [7.681, 1.294, 23.128], [4.18, 6.541, 23.135], [2.546, 8.16, 20.376], [9.428, 0.176, 23.428], [4.089, 4.283, 20.883], [5.929, 6.86, 24.954], [9.43, 6.862, 24.953], [4.186, 9.265, 22.942], [4.178, 4.014, 22.946], [2.43, 0.177, 23.427], [9.832, 7.77, 20.72], [5.176, 7.556, 17.812], [0.679, 1.289, 23.144], [4.126, 9.315, 20.848], [4.182, 8.01, 24.526], [4.248, 0.165, 19.329], [2.431, 9.303, 24.896], [7.68, 2.76, 24.523], [6.349, 1.078, 19.781], [5.938, 10.461, 21.391], [7.68, 4.018, 22.941], [5.935, 1.609, 24.951], [7.68, 8.011, 24.528], [9.429, 4.054, 24.898], [5.933, 0.174, 23.426], [2.401, 5.28, 21.376], [2.699, 2.198, 17.715], [0.772, 9.202, 20.815], [7.931, 8.798, 20.816], [9.572, 7.331, 12.686], [0.68, 2.762, 24.531], [7.996, 9.458, 16.115], [2.431, 5.424, 23.431], [9.425, 9.304, 24.899], [0.506, 2.424, 19.544], [5.649, 7.976, 20.668], [4.723, 3.121, 17.742], [7.419, 9.867, 19.236], [7.458, 6.332, 15.492], [4.972, 0.107, 15.124], [4.379, 1.82, 13.195], [7.788, 7.156, 19.464], [0.71, 3.647, 16.198], [5.634, 5.772, 14.306], [2.482, 7.299, 17.925], [8.7, 2.182, 12.159], [7.04, 3.797, 13.952], [-0.11, 7.891, 17.954], [7.7, 1.231, 14.655], [9.426, 7.689, 15.732], [0.664, 9.035, 15.0], [9.452, 0.735, 18.004], [5.982, 9.589, 17.055], [6.273, 1.37, 17.772]]}, "run_times": ["melt and quench of 2 cells with the learned potential PET-MAD, 64 runs (162 atoms): 2,928 to 5,736 s each on 4 vCPUs (AMD EPYC, Intel Xeon).", "r²SCAN relaxation, 128 runs (162 atoms): 255 to 2,929 s each on 16 vCPUs (AMD EPYC, Intel Xeon).", "HSE06 single point, 4 runs (162 atoms): 498 to 577 s each on 16 vCPUs (AMD EPYC)."]}